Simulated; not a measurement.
{"material": "amorphous SiO₂/largely crystalline HfO₂ with an oxide layer of 75% Mg and 25% Sc", "family": "dipole layers between amorphous silica and largely crystalline hafnia", "design": {"dopant": "Mg", "codopant": "Sc", "share": 25}, "added_cations_1e14_per_cm2": {"Mg": 5.44, "Sc": 1.81}, "method": "Learned potentials made this structure. NEP89 quenched the two films, and PET-MAD relaxed them, and then, with every mass set to 25 u, melted the middle of the stack at 5000 K, held it at 3200 K for 4.5 ps, cooled it to 1400 K in 9 ps and then to 100 K, and relaxed it. r²SCAN at 500 eV (PAW, Γ point, dipole correction) then relaxed it for up to 12 steps, towards 0.12 eV/Å. Atoms tagged 0 stayed where the potentials put them, and those tagged 2 moved as one body. The undoped stacks' and crystalline oxides' values were calculated beforehand in the DFT code, with the same PAW files. A threshold shift is the vacuum step of a blank, which is the same stack with a layer of HfO₂, less this stack's.", "check_against_measurements": "This method missed its check: for six elements, differences between mean shifts were 0.32 V off, where 0.25 was allowed and predicting no change gives 0.44. That supports a large change's direction, and not its size. The other quantities are unchecked. Measured with Sc alone, in other stacks: −0.05 V for a whole film of its oxide, with fixed charge taken out (Adachi et al., ECS Transactions 11(4), 157, 2007).", "limits": "There is no silicon channel, gate metal or fixed charge, and the layer was put at the interface by hand. The potentials have no explicit long-range electrostatics. PET-MAD's energies favour large dipoles more than r²SCAN's do, so it probably exaggerates differences between layers. The slab's free faces can set its gap. The melt's height is fixed by an assumed volume for each oxide, which the added thickness mostly repeats.", "note": "This is one small glass. Its step scatters from glass to glass by 0.6 to 1.2 V, depending on the layer, so only the mean of many is a prediction. A state's shares are as the DFT code divides it among the atoms, and another division would give other shares.", "zero_of_the_shifts": "The blank only adds HfO₂ to HfO₂, which should shift nothing, yet its vacuum step lies 0.26 ± 0.05 V from that of the stack with no layer, for an unknown cause. So the zero of these shifts is unsure by about that much, and those from the blank were mostly more negative than the measured ones.", "threshold_shift_of_all_cells_V": {"mean": -0.385, "standard_error": 0.079, "cells": 128, "mean_from_the_stack_with_no_layer": -0.121}, "r2SCAN": {"vacuum_step_hafnia_less_silica_eV": -1.328, "slab_gap_eV": 3.85, "highest_filled_state_shares": {"O": 0.95, "Si": 0.04, "Hf": 0.0, "Mg": 0.01, "Sc": 0.0}, "lowest_empty_state_shares": {"O": 0.39, "Si": 0.0, "Hf": 0.61, "Mg": 0.0, "Sc": 0.0}, "threshold_shift_V": -0.221, "largest_force_left_eV_per_angstrom": 0.119, "dopants": {"Mg": {"effective_coordination_number": 4.09, "oxygen_bond_angstrom": 2.001, "share_of_its_oxygens_on_Si": 0.86, "share_of_its_oxygens_on_Hf": 0.32}, "Sc": {"effective_coordination_number": 5.49, "oxygen_bond_angstrom": 2.104, "share_of_its_oxygens_on_Si": 0.5, "share_of_its_oxygens_on_Hf": 0.5}}, "Si_O_Si_bridges": 38, "oxygens_on_one_Si": 20, "O_O_bonds": 0}, "structure_from_the_learned_potentials": {"cell_angstrom": [10.5, 10.5, 28.0], "elements": "O O Si O O O O O O O Si O O O Si Si O O Si Si O O Si Si O O Si O Si Si O Si Si Si Si Si O Si Si O Si O Si O O O O O Si O O O O O O Si O O O O O O O Si O O Si O O O O O Hf O O Hf O O O O O Hf Hf Hf O Hf O O O O Hf O O O Hf O O Hf Hf O O O O O O O Hf O O O Hf Hf Hf O O O O O O O O Hf O O O Hf Hf Hf O Hf O Hf O O Hf O O O O Hf Hf Hf O O Mg Mg Mg O O O O Mg O Sc Mg Sc O O Mg O O", "tags": "01011101001011010000100101111100011100000000010100001111011111011111100021121221221111222221221111221121121221112112212122112112122221121122122111111111111111111", "positions_angstrom": [[8.918, 8.432, 8.306], [1.271, 10.069, 9.829], [9.775, 1.052, 7.072], [6.847, 7.857, 10.095], [2.03, 6.809, 10.773], [3.588, 0.338, 12.349], [4.837, 8.443, 7.904], [1.579, 8.305, 18.639], [6.283, 1.078, 8.52], [0.777, 1.049, 6.485], [9.177, 6.514, 14.265], [5.702, 6.305, 5.475], [0.494, 8.468, 12.431], [4.599, 6.39, 9.886], [7.134, 6.383, 6.348], [1.702, 2.099, 14.6], [3.78, 4.45, 5.22], [2.109, 9.531, 5.36], [1.842, 8.138, 6.201], [5.511, 2.351, 7.874], [0.286, 6.44, 14.32], [2.535, 3.349, 7.174], [4.111, 5.93, 5.871], [8.148, 3.752, 10.389], [6.579, 3.515, 7.651], [1.795, 0.551, 15.082], [0.593, 0.968, 9.832], [5.756, 0.371, 11.068], [9.406, 8.357, 12.201], [8.158, 8.63, 9.701], [4.159, 5.885, 7.495], [8.142, 3.76, 7.373], [2.794, 3.078, 8.743], [9.857, 2.281, 12.446], [3.152, 5.675, 10.517], [4.649, 7.754, 13.567], [8.94, 2.442, 6.773], [2.239, 0.499, 6.058], [9.228, 8.556, 6.715], [8.087, 7.658, 5.946], [5.133, 6.892, 8.338], [8.111, 5.044, 6.348], [3.501, 2.99, 5.91], [4.367, 2.756, 8.943], [4.866, 2.257, 6.4], [10.266, 1.309, 11.236], [2.849, 6.98, 5.552], [7.455, 2.284, 10.486], [3.508, 9.333, 8.233], [3.264, 0.193, 7.339], [6.653, 6.576, 7.89], [2.259, 8.384, 7.77], [9.454, 8.128, 10.572], [3.446, 5.138, 12.03], [9.268, 3.644, 11.663], [4.391, 9.976, 11.309], [0.204, 7.961, 6.258], [2.634, 4.513, 9.533], [7.988, 10.222, 9.881], [8.612, 10.491, 15.024], [4.855, 8.556, 12.142], [8.504, 2.194, 13.531], [8.663, 4.085, 8.884], [6.877, 0.837, 10.01], [3.793, 9.59, 9.832], [7.163, 4.826, 11.106], [7.736, 1.342, 14.824], [1.709, 2.118, 9.437], [6.628, 6.113, 17.23], [9.102, 10.183, 6.463], [2.8, 1.732, 5.127], [9.939, 0.973, 8.692], [10.444, 7.991, 22.446], [5.313, 0.553, 19.218], [2.405, 5.066, 15.201], [6.944, 2.743, 22.449], [1.835, 0.885, 19.041], [1.697, 4.036, 22.82], [3.444, 1.268, 21.059], [8.751, 8.179, 18.188], [10.442, 9.242, 20.863], [3.444, 2.741, 22.446], [4.926, 9.381, 16.781], [10.498, 6.932, 18.783], [3.127, 7.33, 13.902], [7.053, 7.061, 18.855], [8.694, 1.597, 22.873], [3.444, 6.518, 21.061], [6.945, 6.518, 21.06], [8.692, 9.286, 22.821], [8.694, 5.405, 21.348], [0.443, 6.111, 17.048], [10.445, 6.52, 21.057], [1.693, 1.595, 22.871], [1.73, 10.119, 16.804], [5.178, 5.822, 19.288], [3.181, 2.651, 14.112], [1.57, 4.367, 17.081], [3.444, 7.992, 22.448], [5.194, 1.595, 22.872], [3.727, 0.497, 17.164], [5.6, 6.412, 13.345], [10.443, 1.269, 21.06], [1.148, 2.852, 15.9], [5.597, 2.87, 18.161], [5.194, 6.845, 22.873], [3.948, 4.565, 13.939], [6.943, 9.241, 20.864], [10.443, 3.992, 20.866], [10.316, 0.263, 17.364], [10.44, 1.674, 18.819], [9.138, 9.23, 16.485], [6.945, 7.99, 22.448], [3.218, 3.479, 17.869], [7.587, 2.1, 16.246], [5.19, 4.036, 22.821], [8.69, 4.037, 22.823], [8.552, 1.098, 19.183], [6.944, 1.268, 21.061], [3.305, 6.071, 17.346], [8.696, 6.845, 22.873], [5.194, 0.155, 21.348], [8.685, 5.93, 19.29], [6.321, 0.78, 14.238], [3.444, 3.992, 20.863], [3.753, 1.752, 18.777], [6.931, 1.333, 18.055], [1.693, 0.156, 21.345], [1.682, 5.781, 19.311], [5.194, 5.406, 21.348], [5.193, 9.286, 22.821], [8.692, 0.157, 21.348], [6.944, 3.99, 20.865], [8.325, 9.434, 12.57], [3.259, 7.237, 18.942], [1.692, 9.286, 22.819], [0.479, 8.664, 16.05], [5.068, 8.23, 18.367], [3.444, 9.24, 20.863], [10.444, 2.742, 22.449], [4.957, 4.739, 17.524], [1.693, 5.406, 21.348], [1.693, 6.845, 22.873], [0.153, 3.43, 18.185], [0.945, 8.368, 10.412], [6.146, 6.574, 11.283], [1.551, 6.872, 12.744], [8.387, 7.666, 15.209], [5.171, 4.849, 15.549], [8.82, 6.894, 12.72], [5.58, 3.423, 13.251], [7.125, 9.43, 13.998], [3.08, 8.608, 16.407], [1.85, 7.023, 15.681], [6.63, 6.225, 15.278], [7.381, 4.054, 13.046], [6.854, 10.052, 17.066], [5.45, 8.502, 14.846], [4.74, 1.589, 13.296], [8.192, 5.211, 14.498], [0.638, 2.413, 13.385]]}, "structure_after_r2SCAN": {"cell_angstrom": [10.5, 10.5, 28.0], "elements": "O O Si O O O O O O O Si O O O Si Si O O Si Si O O Si Si O O Si O Si Si O Si Si Si Si Si O Si Si O Si O Si O O O O O Si O O O O O O Si O O O O O O O Si O O Si O O O O O Hf O O Hf O O O O O Hf Hf Hf O Hf O O O O Hf O O O Hf O O Hf Hf O O O O O O O Hf O O O Hf Hf Hf O O O O O O O O Hf O O O Hf Hf Hf O Hf O Hf O O Hf O O O O Hf Hf Hf O O Mg Mg Mg O O O O Mg O Sc Mg Sc O O Mg O O", "tags": "01011101001011010000100101111100011100000000010100001111011111011111100021121221221111222221221111221121121221112112212122112112122221121122122111111111111111111", "positions_angstrom": [[8.918, 8.432, 8.306], [1.366, 10.053, 9.643], [9.775, 1.052, 7.072], [6.973, 7.819, 10.151], [2.178, 6.818, 10.782], [3.667, 0.293, 12.35], [4.837, 8.443, 7.904], [1.873, 8.16, 18.588], [6.283, 1.078, 8.52], [0.777, 1.049, 6.485], [9.464, 6.502, 14.172], [5.702, 6.305, 5.475], [0.689, 8.564, 12.352], [4.688, 6.362, 9.871], [7.134, 6.383, 6.348], [2.014, 1.956, 14.429], [3.78, 4.45, 5.22], [2.109, 9.531, 5.36], [1.842, 8.138, 6.201], [5.511, 2.351, 7.874], [0.566, 6.434, 14.248], [2.535, 3.349, 7.174], [4.111, 5.93, 5.871], [8.264, 3.707, 10.391], [6.579, 3.515, 7.651], [2.108, 0.369, 14.783], [0.649, 0.929, 9.771], [5.798, 0.415, 11.079], [9.607, 8.386, 12.14], [8.243, 8.634, 9.732], [4.159, 5.885, 7.495], [8.142, 3.76, 7.373], [2.794, 3.078, 8.743], [10.064, 2.213, 12.401], [3.256, 5.654, 10.5], [4.869, 7.759, 13.526], [8.94, 2.442, 6.773], [2.239, 0.499, 6.058], [9.228, 8.556, 6.715], [8.087, 7.658, 5.946], [5.133, 6.892, 8.338], [8.111, 5.044, 6.348], [3.501, 2.99, 5.91], [4.367, 2.756, 8.943], [4.866, 2.257, 6.4], [10.409, 1.183, 11.23], [2.849, 6.98, 5.552], [7.527, 2.267, 10.488], [3.508, 9.333, 8.233], [3.264, 0.193, 7.339], [6.653, 6.576, 7.89], [2.259, 8.384, 7.77], [9.614, 8.182, 10.513], [3.668, 5.102, 11.969], [9.452, 3.553, 11.592], [4.462, 9.948, 11.298], [0.204, 7.961, 6.258], [2.655, 4.518, 9.533], [8.015, 10.222, 9.876], [8.944, 10.457, 14.932], [4.982, 8.553, 12.102], [8.734, 2.145, 13.482], [8.663, 4.085, 8.884], [6.918, 0.843, 9.996], [3.844, 9.558, 9.835], [7.349, 4.798, 11.156], [8.007, 1.264, 14.753], [1.711, 2.131, 9.434], [6.975, 6.044, 17.052], [9.102, 10.183, 6.463], [2.8, 1.732, 5.127], [9.939, 0.973, 8.692], [10.818, 7.876, 22.227], [5.64, 0.404, 18.961], [2.66, 4.953, 15.064], [7.318, 2.628, 22.229], [2.197, 0.838, 18.83], [2.071, 3.921, 22.601], [3.818, 1.152, 20.84], [9.116, 8.09, 18.04], [10.816, 9.127, 20.643], [3.818, 2.626, 22.227], [5.284, 9.392, 16.748], [10.846, 6.8, 18.62], [3.35, 7.373, 13.893], [7.41, 6.982, 18.674], [9.068, 1.482, 22.654], [3.818, 6.403, 20.842], [7.319, 6.402, 20.841], [9.066, 9.171, 22.601], [9.068, 5.29, 21.129], [0.789, 6.01, 16.879], [10.819, 6.405, 20.838], [2.067, 1.48, 22.652], [2.084, 10.15, 16.591], [5.543, 5.715, 19.094], [3.458, 2.556, 13.931], [1.905, 4.259, 16.923], [3.818, 7.877, 22.228], [5.568, 1.48, 22.653], [4.066, 0.54, 16.92], [5.808, 6.421, 13.27], [10.818, 1.154, 20.841], [1.617, 2.58, 15.862], [5.939, 2.799, 18.058], [5.569, 6.73, 22.653], [4.204, 4.448, 13.824], [7.317, 9.126, 20.645], [10.817, 3.878, 20.647], [10.683, 0.235, 17.178], [10.806, 1.636, 18.634], [9.512, 9.191, 16.38], [7.319, 7.875, 22.228], [3.581, 3.439, 17.711], [7.894, 2.058, 16.156], [5.564, 3.921, 22.602], [9.065, 3.922, 22.603], [8.943, 0.995, 19.01], [7.318, 1.153, 20.842], [3.674, 6.006, 17.134], [9.07, 6.73, 22.654], [5.568, 0.04, 21.128], [9.032, 5.808, 19.09], [6.587, 0.69, 14.206], [3.818, 3.877, 20.643], [4.111, 1.718, 18.587], [7.292, 1.27, 17.95], [2.067, 0.041, 21.126], [2.06, 5.622, 19.088], [5.568, 5.291, 21.129], [5.567, 9.171, 22.602], [9.067, 0.042, 21.128], [7.318, 3.876, 20.645], [8.478, 9.409, 12.508], [3.606, 7.189, 18.717], [2.066, 9.171, 22.599], [0.856, 8.614, 15.944], [5.483, 8.145, 18.262], [3.818, 9.125, 20.644], [10.818, 2.626, 22.229], [5.312, 4.661, 17.353], [2.067, 5.291, 21.129], [2.067, 6.73, 22.654], [0.42, 3.385, 17.97], [1.102, 8.37, 10.337], [6.275, 6.479, 11.245], [1.753, 7.007, 12.735], [8.67, 7.687, 15.08], [5.49, 4.764, 15.377], [9.124, 6.881, 12.629], [5.836, 3.324, 13.134], [7.433, 9.326, 14.042], [3.429, 8.547, 16.54], [2.19, 6.969, 15.641], [6.88, 6.224, 15.134], [7.63, 3.981, 13.044], [7.249, 9.981, 16.945], [5.701, 8.466, 14.811], [5.036, 1.479, 13.128], [8.474, 5.209, 14.414], [0.857, 2.391, 13.329]]}, "run_times": ["melt and quench of 2 cells with the learned potential PET-MAD, 64 runs (161 atoms): 1,972 to 5,791 s each on 4 vCPUs (AMD EPYC, Intel Xeon).", "r²SCAN relaxation, 128 runs (161 atoms): 85 to 767 s each on 16 vCPUs (AMD EPYC, Intel Xeon).", "HSE06 single point, 4 runs (161 atoms): 411 to 1,130 s each on 16 vCPUs (AMD EPYC, Intel Xeon)."]}